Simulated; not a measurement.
{"formula": "Cs2LaGaCl6", "space_group": "Fm-3m", "property": "Bader charges", "method": {"name": "r²SCAN+rVV10, with Bader's analysis of the density", "program": "our DFT code", "known_error": "In our tests on over 100 crystals, our DFT code's and VASP's mean charges of an element differed by 0.01 e in the median, and by about 0.3 e at most, in perchlorates, where our DFT code's match a calculation with all the electrons."}, "notes": ["A Bader charge is not an oxidation state: in a salt it's usually smaller, and in an alloy it also counts how the atoms share the space.", "Our own script averages the atoms' charges, and gives any maximum of the density on a bond between two like atoms of a non-metal or metalloid to those atoms.", "The remaining notes are on the crystal's structure and ground state.", "The gap of a halide in r²SCAN+rVV10 is typically 25 to 35% too narrow, by our tests."], "structure": {"cell": {"a": 11.206}, "sites": [["Cs", "8c", 0.25, 0.25, 0.25], ["La", "4a", 0, 0, 0], ["Ga", "4b", 0.5, 0.5, 0.5], ["Cl", "24e", 0.2459, 0, 0]], "relaxed_in": "r²SCAN+rVV10", "starting_structure": "a calculated one from the Alexandria database"}, "values": {"mean_charges_e": {"Cs": 0.9, "La": 2.07, "Ga": 0.76, "Cl": -0.77}, "mean_basin_volumes_Å3": {"Cs": 43.3, "La": 20.1, "Ga": 20.7, "Cl": 36.7}}, "ground_state": {"method": "r²SCAN+rVV10", "program": "our DFT code", "energy_above_hull_meV_per_atom": 117, "magnetic_order": "none"}, "run_times": {"this_property": ["Our DFT code, r²SCAN+rVV10 single point with Bader charges (10 atoms, 5×5×5 k-mesh): 23 s on 4 vCPUs (Intel Xeon)."]}}